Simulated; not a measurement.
{"formula": "Ta4AlC3", "space_group": "P6_3/mmc", "property": "a calculation that gave no result", "of": {"calculation": "the Boltzmann equation for a metal", "settings": {"spin-orbit": true, "functional": "PBEsol"}}, "method": {"name": "An attempt at harmonic phonons and their coupling to the electrons by linear response in PBEsol, with spin–orbit coupling, and then at the Boltzmann equation", "program": "dft"}, "caution": "The crystal's structure or ground state is in some doubt; see the notes after the results.", "structure": {"cell": {"a": 3.125, "c": 24.167}, "sites": [["Ta", "4e", 0, 0, 0.1574], ["Ta", "4f", "1/3", "2/3", 0.0553], ["Al", "2c", "1/3", "2/3", 0.25], ["C", "2a", 0, 0, 0], ["C", "4f", "1/3", "2/3", 0.6079]], "relaxed_in": "r²SCAN", "starting_structure": "a measured one from the Crystallography Open Database"}, "ground_state": {"method": "r²SCAN", "program": "dft", "energy_above_hull_meV_per_atom": 4, "magnetic_order": "none"}, "notes_on_the_results": {"notes": ["No value is given. The calculation needed more memory than a run is given here. For the linear response, the crystal was first relaxed again in PBEsol, where its volume is 1.3% smaller. The second relaxation has no spin–orbit coupling.", "The remaining notes are on the crystal's structure and ground state.", "Learned potentials relaxed some other structures of this formula and put them higher, and DFT didn't calculate them, so one may still be lower."]}, "run_times": {"this_calculation": ["PBEsol single point, 2 runs (16 atoms): 5 s (64 k-points) and 12 s (512 k-points) on 4 vCPUs (AMD EPYC).", "PBEsol relaxation (16 atoms, 288 k-points, 6 steps): 10 s on 16 vCPUs (AMD EPYC).", "PBEsol+SOC DFPT electron–phonon coupling with its ground state, Boltzmann resistivity and Eliashberg equations, out of memory (16 atoms, 432 k-points, 16-point q-mesh): 3.4 h on 60 vCPUs (Intel Xeon).", "Together these used 206 vCPU-hours."]}}